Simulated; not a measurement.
{"property": "capture of carriers at a defect's level", "host": "monoclinic HfO₂", "formula": "HfO2", "space_group": "P2_1/c", "defect": "C on a site of O next to Nb on a site of Hf", "symbol": "C_O–Nb_Hf", "level": "(-1/-2)", "lies_on": "site 1 of O's 2 kinds (4 Hf at a mean 2.20 Å in the crystal)", "series": ["Capture at the levels of C_O–Nb_Hf in monoclinic HfO₂", "Capture at the (-1/-2) level of C_O in monoclinic HfO₂, alone and with a neighbouring defect", "Capture at the (-1/-2) level of Nb_Hf in monoclinic HfO₂, alone and with a neighbouring defect"], "method": "Every value is calculated by DFT, and not measured, in our plane-wave PAW DFT code. Each is under its method's name: the screened hybrid HSE06; DD-r²SCAN, which is r²SCAN with a share of 1/ε∞ = 0.22 of unscreened exact exchange; the middle-range hybrid HISS; or plain r²SCAN, whose gap is too narrow. The cell has 144 sites, on r²SCAN's lattice, with one mean-value k-point and smooth cutoffs centred on 510 eV (HSE06 and HISS) and 540 eV (DD-r²SCAN and r²SCAN). Each charge's start came from a search of many sites, shapes and spins in r²SCAN and HSE06, on an earlier build. HSE06 relaxed those starts. To find two states that a downhill path joins, one charge's structure is then given the other charge and relaxed. Each method relaxed both states at those spins, and followed each along the line through the minima, with closed shells kept unpolarised. Lower electronic states were searched for at both minima's structures, and not at the other points. The points take a looser SCF tolerance than the default, which moved a test's energy by under 0.2 meV. Where the carrier leaves its orbital on the defect, the difference of the two curves is extended as a straight line. Levels have Kumagai and Oba's correction (Phys. Rev. B 89, 195205), and count from that method's own band edges. The ions beyond the cell are added, as a second vibration that a point charge displaces, to the relaxation energies, Huang–Rhys factors, light, barriers and cross-sections. Cross-sections follow Alkauskas, Yan and Van de Walle (Phys. Rev. B 90, 075202), on each method's anharmonic curves. All take HSE06's electron–phonon coupling with the bands within 26 meV of the edge, uncorrected for the cell's charge, and a point charge's Sommerfeld factor at HSE06's harmonic mean mass. That analysis is by our own code. There is no spin–orbit coupling, dispersion term, vibrational entropy or narrowing of the gap by vibrations.", "lab_check": {"result": "This kind missed most of the marks that were set before it was compared with measurements. Only its levels passed. The figures are HSE06's, mostly for Si, Ge and GaN, and no gate oxide or silicon nitride was checked.", "levels": "Passed in HSE06 and DD-r²SCAN, and missed in the other two. 55 of 57 were found, and missed by 0.13 eV on average (10% of the gap), and by up to 0.67. DD-r²SCAN's missed by 0.13, HISS's by 0.18 and r²SCAN's by 0.28. Differences within a host missed by 0.14 eV, which is 90% of their mean size, though those over 0.2 eV had the right sign in 93% of pairs. The only three in oxides (Ga₂O₃ and ZnO) were all about 0.4 eV too shallow (34 to 71% of their depth). HSE06's gaps of GaN and AlN are 8% too narrow, and the other hybrids' 5 to 16% too wide. Oxides' gaps may be further off.", "relaxation_energies": "Missed. 20 were too large by 0.17 eV on average (53% of the measured mean), as an offset and not a factor, and the other hybrids' were larger still. In GaN about 0.07 eV of that comes from how the measured ones are defined. Changes within a host were good to 28%, and those over 0.1 eV had the right sign in 96% of pairs. Ten phonon energies were 37% too low, largely as they leave out the ions beyond the cell.", "light": "Missed. All 16 energies were too low, by 0.45 eV on average (17%; DD-r²SCAN's missed by 12% and HISS's by 11%) and by up to 1.3 in ZnO, though changes over 0.2 eV within a host all had the right sign. Ten widths in GaN were within 11% on average, but their order was unreliable.", "cross_sections": "Missed badly. 30 of 44 got a value. The 16 that release under three times their relaxation energy were off by a median factor of 10, and by up to 10⁵. The other 14 were off by a median factor of about 6,000, and by up to 10¹⁰ or more, nearly all too low, as were all 7 at attractive centres.", "barriers": "Missed. The cross-sections' own had a value for only 11, which missed by 0.02 eV on average, or as much as their size. Of the 16 classical barriers on the curves, 8 were under 0.1 eV, and the rest were 0.12 to 2.3 eV. So a high barrier or a small cross-section here doesn't show that the real capture is slow."}, "known_error": "A random sample, of 69 levels of 25 defects, was repeated in HSE06 in a cell about twice as large, at one k-point. In gaps over 2 eV the levels moved by 0.3% of the gap on average, the relaxation energies by 1.5% of their mean and the barriers by 5% of theirs. In narrower gaps those were 1.3%, 7% and 27%, the last mostly in a few cases. Cross-sections typically moved under twofold, but at worst by over 10⁵ (in Ge). By the later, fuller set of those repeats, about one in nine distances between the minima, and one in seven Huang–Rhys factors, moved by 10% or more. Searching 26 crossings in all coordinates changed their barriers by about 20% of their mean, and lowered 5 by over 0.1 eV. In a small cell, VASP's HSE06 repeated 172 sums of the two relaxation energies to 0.3% of their mean in the wider gaps, and to 0.5% in the narrower. In one more it ended in another electronic state, and was 55% higher. A barrier that rests on an extended curve is rough. Searching 61 defects again, with three times the random moves, found a lower state at 7 of their 183 stable charges (4%).", "definitions": "Q is the mass-weighted distance along the straight line from the higher charge's minimum (x = 0) to the lower's (x = 1). A charge's relaxation energy is its energy at the other's structure above its own minimum. Its phonon energy is from the cell's curvature along Q about that minimum, and its Huang–Rhys factor counts the phonons in its relaxation. A barrier on the curves is the least classical energy at which the two states meet, with the carrier at its band's edge. Tunnelling or a crossing off the line can make a real activation energy far lower, and a repulsive centre's field adds to it. Marcus's is (released − λ)²/4λ, for the mean relaxation energy λ, where the two are within twofold. A capture is inverted if it releases more than the final charge's relaxation energy. Light's energies are vertical ones, between the level and that band's edge. They're given where they lie in the gap and both charges keep the carrier on the defect, and don't show that it glows. A width is at half height, for a Gaussian. It takes one vibration along the line for all those in the cell, and so is narrower than they would give wherever soft and stiff ones both take part. A cross-section is for direct capture by many phonons alone, into one final structure, and is the coefficient over √(3kT/m), with the density-of-states mass. It leaves out capture through excited or hydrogen-like states, other vibrations, Auger capture and light, so a real one can be far larger. The carrier is taken to be in its band, though many oxides trap holes by themselves. A host's atom between the sites, with an empty site beside it, has sometimes just swung aside by about 1 Å, with its bonds whole. A small v is a vacancy.", "notes_with_values_in_HSE06_unless_they_name_another_method": ["In this host HSE06 traps a hole with no defect, about 0.11 eV from its band's edge. So a defect binds one only by as much as its level is deeper than that."], "band_gap_eV": {"HSE06": 5.72, "DD-r²SCAN": 6.58, "HISS": 6.58, "r²SCAN": 4.59}, "level_above_valence_band_eV": {"HSE06": 4.99, "DD-r²SCAN": 5.38, "HISS": 5.48, "r²SCAN": 4.27}, "distance_between_the_minima_u½Å": {"HSE06": 1.46, "DD-r²SCAN": 1.5, "HISS": 1.54, "r²SCAN": 1.36}, "longest_move_of_an_atom_Å": {"HSE06": 0.11, "DD-r²SCAN": 0.1, "HISS": 0.1, "r²SCAN": 0.1}, "part_of_each_relaxation_energy_from_ions_beyond_the_cell_eV": 0.28, "states": [{"charge": -1, "net_spin_μB": 0, "structure_in_HSE06": "One C lies on a 4-fold site of O, with 1 Nb at 1.90 Å, 3 Hf at 2.20 to 2.25 Å and 5 O at 2.63 to 2.80 Å. One Nb lies on a 7-fold site of Hf, with 1 C at 1.90 Å and 6 O at 2.03 to 2.28 Å. Those two atoms are 1.90 Å apart.", "relaxation_energy_eV": {"HSE06": 0.83, "DD-r²SCAN": 0.88, "HISS": 0.93, "r²SCAN": 0.73}, "phonon_energy_meV": {"HSE06": 47, "DD-r²SCAN": 48, "HISS": 49, "r²SCAN": 46}, "Huang_Rhys_factor": {"HSE06": 15.0, "DD-r²SCAN": 16.0, "HISS": 17.0, "r²SCAN": 13.0}}, {"charge": -2, "net_spin_μB": 1, "structure_in_HSE06": "One C lies on a 4-fold site of O, with 1 Nb at 1.99 Å, 3 Hf at 2.16 to 2.20 Å and 4 O at 2.67 to 2.73 Å. One Nb lies on a 7-fold site of Hf, with 1 C at 1.99 Å and 6 O at 2.10 to 2.37 Å. Those two atoms are 1.99 Å apart.", "relaxation_is_a_rough_one_from_an_extended_curve_in": "r²SCAN", "relaxation_energy_eV": {"HSE06": 0.79, "DD-r²SCAN": 0.85, "HISS": 0.91, "r²SCAN": 0.67}, "phonon_energy_meV": {"HSE06": 45, "DD-r²SCAN": 45, "HISS": 47, "r²SCAN": 43}, "Huang_Rhys_factor": {"HSE06": 15.0, "DD-r²SCAN": 16.0, "HISS": 17.0, "r²SCAN": 12.0}}], "electron_capture": {"reaction": "C_O–Nb_Hf(-1) + e⁻ → C_O–Nb_Hf(-2)", "centre": "repulsive", "energy_released_eV": {"HSE06": 0.73, "DD-r²SCAN": 1.2, "HISS": 1.1, "r²SCAN": 0.31}, "barrier_on_the_curves_eV": {"HSE06": 0.0, "DD-r²SCAN": 0.04, "HISS": 0.01, "r²SCAN": 0.05}, "Marcus's_barrier_eV": {"HSE06": 0.0, "DD-r²SCAN": 0.03, "HISS": 0.01, "r²SCAN": 0.05}, "emitted_light_eV": {"DD-r²SCAN": 0.35, "HISS": 0.19}, "absorbed_light_that_frees_the_carrier_eV": {"HSE06": 1.56, "DD-r²SCAN": 2.08, "HISS": 2.03, "r²SCAN": 1.05}, "direct_multiphonon_cross_section_at_300_K_cm²": {"HSE06": 2.3e-16, "DD-r²SCAN": 1.2e-16, "HISS": 2.2e-16, "r²SCAN": 3.9e-17}, "its_range_among_the_hybrids_in_decades": 0.3, "in_HSE06": {"coupling_eV_per_u½Å": 0.067, "coupling_taken_at": "C_O–Nb_Hf(-2)", "Sommerfeld_factor_at_300_K": 0.009, "coefficient_at_300_K_cm³_per_s": 2.2e-09, "cross_section_cm²": {"150 K": 6.5e-17, "450 K": 3.8e-16}, "its_activation_energy_near_300_K_eV": 0.04}}, "hole_capture": {"reaction": "C_O–Nb_Hf(-2) + h⁺ → C_O–Nb_Hf(-1)", "centre": "attractive", "energy_released_eV": {"HSE06": 4.99, "DD-r²SCAN": 5.38, "HISS": 5.48, "r²SCAN": 4.27}, "barrier_on_the_curves_eV": {"HSE06": "over 2.5", "DD-r²SCAN": "over 2.5", "HISS": "over 2.5", "r²SCAN": "over 2.5"}, "Marcus's_barrier_eV": {"HSE06": "over 2.5", "DD-r²SCAN": "over 2.5", "HISS": "over 2.5", "r²SCAN": "over 2.5"}, "emitted_light_eV": {"HSE06": 4.16, "DD-r²SCAN": 4.5, "HISS": 4.55, "r²SCAN": 3.54}, "its_width_at_0_K_eV": {"HSE06": 0.52, "DD-r²SCAN": 0.53, "HISS": 0.55, "r²SCAN": 0.5}, "absorbed_light_that_frees_the_carrier_eV": {"DD-r²SCAN": 6.23, "HISS": 6.39}, "doubts_on_the_cross_section": "In HSE06 the capture releases over three times its relaxation energy, where one vibration gives far too little, and other routes usually take over. An attractive centre often captures much faster through its hydrogen-like states.", "direct_multiphonon_cross_section_at_300_K_cm²": {"HSE06": "under 1e-24", "DD-r²SCAN": "under 1e-24", "HISS": "under 1e-24", "r²SCAN": "under 1e-24"}, "in_HSE06": {"coupling_eV_per_u½Å": 0.0056, "coupling_taken_at": "C_O–Nb_Hf(-1)", "Sommerfeld_factor_at_300_K": 30.0}}, "agreement_between_methods": {"the_level_lies": {"in the gap's upper half": "HSE06, DD-r²SCAN, HISS and r²SCAN"}, "the_lower_barrier_on_the_curves_is": {"the electron's": "HSE06, DD-r²SCAN, HISS and r²SCAN"}, "the_electron's_capture_is": {"not inverted": "HSE06 and r²SCAN", "inverted": "DD-r²SCAN and HISS"}, "the_hole's_capture_is": {"inverted": "HSE06, DD-r²SCAN, HISS and r²SCAN"}, "range_of_λ_among_the_hybrids_as_percent_of_its_mean": 13}, "atoms_in_HSE06": {"orbital_that_takes_the_carrier": "By Löwdin's projections at x = 0.5 and one k-point, which can make like atoms differ, it has 67% on Nb1 (mostly d), and 2% on the half of the atoms that is furthest from the defect.", "bonds_and_near_distances_that_change_most_Å_from_-1_to_-2": ["O6–Nb1 2.276 → 2.368", "C1–Nb1 1.899 → 1.987", "Hf3–C1 2.255 → 2.174", "O1–Nb1 2.028 → 2.101", "O3–Nb1 2.149 → 2.219", "Hf4–O3 2.284 → 2.222"], "columns": "atom | place at x = 0, in Å from the defect's middle | move to x = 1, in Å | moments at x = 0 and 1, in μB | Bader charges likewise", "nearest_atoms": ["C1 | -0.26 -0.66 -0.63 | -0.02 -0.03 -0.05 | 0.00 0.00 | -1.72 -1.85", "Nb1 | 0.26 0.66 0.63 | -0.01 -0.01 0.06 | 0.00 0.75 | 2.58 2.31", "O1 | 1.47 2.15 -0.02 | 0.00 0.06 0.00 | 0.00 0.03 | -1.33 -1.35", "O2 | 2.00 -0.33 1.00 | 0.04 -0.05 0.03 | 0.00 0.02 | -1.32 -1.34", "O3 | -1.26 1.79 1.66 | -0.05 0.06 0.07 | 0.00 0.03 | -1.39 -1.40", "Hf1 | -1.87 -1.83 0.29 | 0.02 0.02 -0.02 | 0.00 0.00 | 2.66 2.63", "Hf2 | -1.45 0.29 -2.28 | 0.01 -0.01 0.01 | 0.00 0.01 | 2.68 2.64", "O4 | -0.78 -0.81 1.98 | -0.02 -0.02 0.02 | 0.00 0.02 | -1.38 -1.38", "Hf3 | 0.71 -2.27 -1.87 | -0.01 0.03 0.02 | 0.00 0.02 | 2.70 2.66", "O5 | 1.04 1.36 2.65 | -0.01 -0.02 0.00 | 0.00 0.00 | -1.34 -1.35", "O6 | -0.87 1.88 -0.93 | -0.05 0.01 -0.03 | 0.00 0.01 | -1.38 -1.39", "O7 | -2.69 -1.19 -1.59 | -0.04 0.02 0.00 | 0.00 0.00 | -1.36 -1.36", "O8 | 0.10 -0.84 -3.35 | 0.01 0.00 -0.04 | 0.00 0.00 | -1.41 -1.41", "Hf4 | -0.11 2.85 3.32 | -0.01 0.00 0.00 | 0.00 0.01 | 2.76 2.76"]}, "curves_in_HSE06": {"columns": "x | Q in u½Å | the cell's energy in eV above its own minimum, of C_O–Nb_Hf(-1) | of C_O–Nb_Hf(-2). Brackets mark a point that the curve leaves out, as one charge's electrons are changing their state there or before it, and a dash one that wasn't obtained.", "points": ["-2.04 | -2.97 | 2.612 | –", "-1.52 | -2.21 | 1.411 | –", "-1.01 | -1.47 | 0.610 | (1.614)", "-0.50 | -0.73 | 0.146 | (1.095)", "0.00 | 0.00 | 0.000 | 0.510", "0.25 | 0.36 | 0.035 | 0.288", "0.50 | 0.73 | 0.139 | 0.128", "0.75 | 1.09 | 0.310 | 0.032", "1.00 | 1.46 | 0.545 | 0.000", "1.52 | 2.22 | 1.238 | 0.139", "2.09 | 3.05 | 2.280 | 0.596", "2.67 | 3.90 | 3.659 | 1.396", "3.29 | 4.81 | 5.443 | 2.596"]}, "host_crystal": {"primitive_cell_Å": ["5.1136 0.0000 -0.0068", "0.0000 5.1816 0.0000", "-0.8647 0.0000 5.2237"], "supercell_matrix": [[-1, 2, -1], [1, 2, 1], [2, -1, -1]], "nearest_image_Å": 12.4, "means_over_directions_in_r²SCAN": {"optical_permittivity": 4.55, "static_permittivity": 17.6, "mean_longitudinal_optical_phonon_meV": 83}, "masses_of_one_band_and_valley_in_HSE06": {"electron": {"density_of_states": 1.6, "harmonic_mean": 1.3}, "hole": {"density_of_states": 3.1, "harmonic_mean": 2.7}}}, "run_times": ["HSE06 relaxation and search for lower electronic states in our DFT code, 3 runs (144 atoms): 35 to 45 s each on one H100.", "HSE06 in our DFT code: both charges' relaxations, the points of both curves, and the searches for lower electronic states (144 atoms): 273 s on one H100.", "HSE06 relaxation of the perfect supercell, and band edges in the primitive cell, in our DFT code (144 atoms): 19 s on one H200.", "HSE06 electron–phonon couplings with the band edges in our DFT code (144 atoms): 181 s on one H100.", "DD-r²SCAN in our DFT code: both charges' relaxations, the points of both curves, and the searches for lower electronic states (144 atoms): 339 s on one H100.", "DD-r²SCAN relaxation of the perfect supercell, and band edges in the primitive cell, in our DFT code (144 atoms): 17 s on one H200.", "HISS in our DFT code: both charges' relaxations, the points of both curves, and the searches for lower electronic states (144 atoms): 374 s on one H100.", "HISS relaxation of the perfect supercell, and band edges in the primitive cell, in our DFT code (144 atoms): 49 s on one H200.", "r²SCAN in our DFT code: both charges' relaxations, the points of both curves, and the searches for lower electronic states (144 atoms): 1,463 s on 32 vCPUs (AMD EPYC 9755).", "r²SCAN relaxation of the perfect supercell, and band edges in the primitive cell, in our DFT code (144 atoms): 20 s on 32 vCPUs (AMD EPYC)."]}